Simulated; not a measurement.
{"formula": "Mg3ZnO4", "space_group": "P4/mmm", "property": "point defect", "of": {"defect": "interstitial Mg"}, "method": {"name": "HSE06 supercell at one k-point, with the atoms held where r²SCAN left them after a search in PBEsol, and corrected for its size", "program": "VASP 6.6.1, with our DFT code for the band gap and the permittivities, and pydefect 0.10.1 for the correction", "known_error": "This sort of defect wasn't checked systematically, but donors' levels deeper than 0.1 eV were 0.3 eV from measured ones on average, and anion vacancies' 0.5 eV."}, "notes": ["Charges from +2 to 0 were calculated, in a supercell of 96 atoms whose images lie 10.3 Å apart. There, at one mean-value k-point, away from Γ, VASP relaxed six defect structures with PBEsol, and then, with r²SCAN, the best at each charge that the defect held. A relaxation stops, often at its first step in the second functional, once it is predicted to gain under 4 meV more in the first or 8 meV in the second, and that gain is counted. One that runs out of steps may have up to 50 meV left. The size correction (after Kumagai and Oba) uses a static permittivity of 11.9 to 12.4 by axis.", "Only its likeliest places were calculated, so a lower one may have been missed. Only the nearest neighbours are listed, so longer bonds may be left out.", "The remaining notes are on the crystal's structure and ground state.", "The gap in r²SCAN is typically 20 to 30% too narrow, by our tests."], "caution": "Some of these results are doubtful; see the notes after them.", "structure": {"cell": {"a": 2.987, "c": 8.439}, "sites": [["Mg", "1a", 0, 0, 0], ["Mg", "2h", 0.5, 0.5, 0.2505], ["Zn", "1b", 0, 0, 0.5], ["O", "1c", 0.5, 0.5, 0], ["O", "1d", 0.5, 0.5, 0.5], ["O", "2g", 0, 0, 0.2476]], "relaxed_in": "r²SCAN", "starting_structure": "a calculated one from the Alexandria database"}, "values": {"host_band_gap_eV": 4.52, "stable_charges": [2, 1, 0], "further_charges_may_be_stable": true, "transition_levels": [{"charges": "+2/+1", "above_valence_band_eV": 3.75, "below_conduction_band_eV": 0.77}, {"charges": "+1/0", "above_valence_band_eV": null, "below_conduction_band_eV": null}]}, "ground_state": {"method": "r²SCAN", "program": "our DFT code", "energy_above_hull_meV_per_atom": 24, "magnetic_order": "none"}, "notes_on_the_results": {"notes": ["VASP then ran HSE06 on three of the defect's structures and on the perfect cell, with the atoms held. Those are the states that were stable in r²SCAN or might become so, and the hybrid hasn't tested any other charge. The valence-band top is the perfect cell's highest level, moved by r²SCAN's step from its k-point to the true top, and the gap of 4.5 eV is HSE06's by our DFT code.", "A carrier that is widely spread in r²SCAN isn't shown to be localised in the hybrid. In so small a cell its exchange with itself and the size correction then make its level too deep, so that isn't settled.", "As the Fermi level rises through the gap, the defect's charge goes from +2 to +1, then 0. (+2/+1) lies 3.75 eV above the valence-band top and 0.77 eV below the conduction-band bottom. (+1/0) isn't settled, and came out 4.17 eV above the valence-band top and 0.36 eV below the conduction-band bottom. No negative state was found to be stable in the gap.", "Counting from the valence-band top, the study from r²SCAN's energies, in the same gap, has (+2/+1) at 3.19 eV; (+1/0) not settled. That study's energy at a charge of +1 isn't plain r²SCAN's, whose self-interaction tends to spread a carrier. The trapped electron's energy is taken from its orbital, as calculated in the same structure without that carrier. Not all of that study's levels are settled.", "At a charge of +2, it has 4 O at 1.83 to 1.92 Å. At a charge of +1, with one unpaired electron and 37% of the atoms' spin on one Zn, it has 4 O at 1.86 to 2.13 Å and 1 Zn at 2.22 Å, and one Zn atom has moved 0.9 Å away from it. At a charge of 0, it has 4 O at 1.89 to 2.17 Å and 1 Zn at 2.16 Å, and one Zn atom has moved 0.8 Å away from it.", "With self-interaction taken out, the study in r²SCAN traps an electron 1.33 eV from the conduction-band bottom, at a charge of +1. Methods can differ by half an eV or more on such a carrier, even on one structure.", "No run was made at a negative charge, since the search stops where PBEsol shows no level of the defect's own for more electrons, so such a state isn't ruled out.", "HSE06 often makes so wide a gap too narrow, by a few tenths of an eV or, in the widest, by over 2 eV, so levels may lie further from one edge or both than is given, and one just inside the true gap may be missed.", "Another form of this crystal is 2 meV per atom lower, so this one may be unstable to a distortion that this supercell can't hold."]}, "run_times": {"this_property": ["Our DFT code, r²SCAN single point (8 atoms, 128 k-points): 5 s on 4 vCPUs (AMD EPYC).", "Our DFT code, HSE06 single point with band energies (8 atoms, 147 k-points, bands at 3 k-points): 23 s on 16 vCPUs (AMD EPYC).", "Our DFT code, r²SCAN single point with band energies (8 atoms, 288 k-points, bands at 4 k-points): 7 s on 4 vCPUs (AMD EPYC).", "Our DFT code, r²SCAN DFPT Γ-point phonons, permittivity and Born charges with their ground state (8 atoms, 128 k-points, further k-points of its own for the field's response): 21 s on 4 vCPUs (AMD EPYC).", "pydefect, finite-size charge corrections, 12 runs: 2 to 3 s each on 4 vCPUs, summing to 28 s.", "Its runs, timed or not, include those on the perfect crystal, and the semilocal search for the defect's structures."]}}